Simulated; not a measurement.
{"formula": "Cs2PaUSe4", "space_group": "P2/m", "property": "relaxed structure and formation energy", "method": {"name": "r²SCAN+rVV10", "program": "dft", "known_error": "On compounds of Pa to Cm in our tests, with or without rVV10, it missed over 50 measured formation enthalpies by 0.07 to 0.08 eV per atom and 147 volumes by 2.2% on average. Its competing phases and elements may have used any of our builds. Put on one zero, their energies agreed within 0.13 meV per atom in nine of ten, but about one magnetic run in fifty ended in another state."}, "notes": ["A learned potential took the relaxation's first steps, and DFT finished it. No distortion of lower symmetry was looked for, except any that an order of spins or orbitals brings, so the crystal may be unstable against one.", "The values with spin–orbit coupling rest on a further run, with no atom moved and the spins started along c. All the others leave it out. With Pa to Cm we haven't tested the coupling's effect on the formation energy against measurement, and it can differ much between functionals and between programs.", "The hull is built from a list of measured and predicted phases of these elements, in the same method. Most of those were relaxed by a learned potential and then loosely by DFT, which in a few left the potential's cell as it was.", "In our tests the cohesive energies of Th to Cm missed by up to 1 eV per atom.", "The states at the Fermi level are averaged over about 0.1 eV.", "A label such as Cs1 counts that element's sites, in the structure's order.", "The formation energy is relative to bcc Cs, tetragonal Pa, α-U and trigonal Se.", "Our list of phases has no other structure of this formula, so none was compared.", "Few compounds of Pa have been made, so a missing competing phase is likelier than usual.", "A partly filled 5f shell has several states in r²SCAN, and a calculation can end in one that is up to 0.1 eV per atom above the lowest, with another gap and another ranking of the magnetic orders.", "The moments on protactinium and uranium are the spins alone, without the orbital moment, which opposes the spin and is usually as large or larger. The real moments on protactinium and uranium, and their order, may be quite different, or they may vanish.", "Protactinium and uranium have no stable isotopes, so this crystal is radioactive.", "r²SCAN puts the filled 5f levels of protactinium and uranium too high and the empty ones too low, which can close a gap.", "r²SCAN+rVV10 can give a metal moments that are too large, or that the real one lacks, and can choose the wrong order."], "caution": "Some of these results are doubtful; see the notes after them.", "structure": {"cell": {"a": 7.347, "b": 4.203, "c": 8.805, "beta": 105.8}, "sites": [["Cs", "1a", 0, 0, 0], ["Cs", "1e", 0.5, 0.5, 0], ["Pa", "1f", 0, 0.5, 0.5], ["U", "1g", 0.5, 0, 0.5], ["Se", "2m", 0.2291, 0, 0.6939], ["Se", "2n", 0.2644, 0.5, 0.3061]], "relaxed_in": "r²SCAN+rVV10", "before_relaxation": {"source": "a calculated one from the Alexandria database", "space_group": "P2/m", "cell": {"a": 7.321, "b": 4.221, "c": 8.879, "beta": 105.9}, "sites": [["Cs", "1a", 0, 0, 0], ["Cs", "1e", 0.5, 0.5, 0], ["Pa", "1f", 0, 0.5, 0.5], ["U", "1g", 0.5, 0, 0.5], ["Se", "2m", 0.2282, 0, 0.6911], ["Se", "2n", 0.2677, 0.5, 0.3099]]}}, "values": {"formation_energy_eV_per_atom": -1.588, "energy_above_hull_meV_per_atom": 4, "cohesive_energy_eV_per_atom": 4.74, "band_gap_eV": 0.0, "states_at_fermi_level_per_eV_per_atom": 0.36, "unenhanced_sommerfeld_coefficient_mJ_per_K2_per_mol_of_atoms": 0.85, "density_g_per_cm3": 6.67, "volume_Å3_per_atom": 32.71, "magnetic_order": "antiferromagnetic", "kind_of_order_is_decided_in_this_method": false, "net_moment_μB_per_formula_unit": 0.0, "formation_energy_with_spin_orbit_eV_per_atom": -1.575, "band_gap_with_spin_orbit_eV": 0.0, "states_at_fermi_level_with_spin_orbit_per_eV_per_atom": 0.42, "dimensions_of_bonding": 3, "is_polar": false, "nearest_neighbours_Å": {"Pa–Se": 2.91, "U–Se": 2.95, "Cs–Se": 3.55}, "neighbours": {"Cs1": "6 Se at 3.55 Å", "Cs2": "6 Se (4 at 3.57 and 2 at 3.58 Å)", "Pa": "6 Se (2 at 2.91 and 4 at 2.93 Å) [PaSe₆ octahedron]", "U": "6 Se at 2.95 Å [USe₆ octahedron]", "Se1": "2 Pa at 2.93 Å, 1 U at 2.95 Å and 3 Cs (1 at 3.55 and 2 at 3.57 Å)", "Se2": "1 Pa at 2.91 Å, 2 U at 2.95 Å and 3 Cs (2 at 3.55 and 1 at 3.58 Å)"}, "lowest_mixture_of_other_formulas": [{"formula": "CsUSe2", "space_group": "P6_3/mmc", "share_of_atoms": 0.5, "formation_energy_eV_per_atom": -1.624, "structure_is_from": "Alexandria"}, {"formula": "Cs2PaSe3", "space_group": "C2/m", "share_of_atoms": 0.3, "formation_energy_eV_per_atom": -1.623, "structure_is_by_analogy": true}, {"formula": "CsPa3Se4", "space_group": "P6_3/mmc", "share_of_atoms": 0.2, "formation_energy_eV_per_atom": -1.463, "structure_is_by_analogy": true}], "energy_above_that_mixture_meV_per_atom": 4}, "notes_on_the_results": {"notes": ["Through its 6 Se, Pa shares edges with 2 Pa and 4 U. Through its 6 Se, U shares edges with 4 Pa and 2 U. That count leaves out Cs.", "The magnetic order is undecided, since the lowest states are too close to rank with confidence."]}, "run_times": {"relaxation_and_ground_state": ["The learned potential PET-OMat, first guess at the structure, which DFT may not use (8 atoms): 7 s on 4 vCPUs (Intel Xeon).", "r²SCAN+rVV10 single point (8 atoms, 36 k-points, spin-polarised): 7.3 min on 4 vCPUs (Intel Xeon).", "r²SCAN+rVV10 single point, 21 runs (spin-polarised): from 44 s (8 atoms, 192 k-points, light settings) to 13 min (32 atoms, 48 k-points, light settings) on 16 vCPUs, summing to 77 min.", "r²SCAN+rVV10 relaxation (8 atoms, 144 k-points, spin-polarised, 6 steps): 4.2 min on 16 vCPUs (Intel Xeon).", "r²SCAN+rVV10 single point (8 atoms, 168 k-points, light settings): 18 s on 4 vCPUs (Intel Xeon).", "r²SCAN+rVV10 single point, 3 runs (spin-polarised, light settings): from 55 s (16 atoms, 96 k-points) to 2.5 min (32 atoms, 48 k-points) on 16 vCPUs (Intel Xeon), summing to 4.4 min.", "r²SCAN+rVV10 single point with band energies (16 atoms, 168 k-points, bands at 157 k-points, spin-polarised): 4.4 min on 16 vCPUs (Intel Xeon).", "r²SCAN+rVV10 single point with density of states (16 atoms, 40 k-points, 320-point k-mesh for the density of states, spin-polarised): 5.7 min on 16 vCPUs (Intel Xeon).", "r²SCAN+rVV10+SOC single point with density of states (16 atoms, 40 k-points, 320-point k-mesh for the density of states): 31 min on 16 vCPUs (Intel Xeon).", "Together these used 34 vCPU-hours."]}}